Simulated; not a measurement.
{"series": "A film of a polar (Pca2₁) fluorite-type crystal (001), 8 cation planes thick, at the polar bulk's lattice, between Mo(110) electrodes, with 1/2 O added and 1/2 H added for each outermost cation at the top face", "what_changes": "the film", "about": "These values are gathered from the members' own records, and the series may have further members that aren't given here. A pair of members is compared in the methods that have both. The methods disagree on it if two put it in opposite orders, each by more than any stated margin, and it's otherwise too close to tell if one is within that margin. Signs are counted likewise. A percentage is null where the mean size is within the margin. Agreement between methods doesn't show that they're right.", "quantities": [{"quantity": "the electron barrier at the top electrode, with the polarisation pointing towards it, with HSE06's band edges, in eV", "methods_and_checks": ["Each is a shorted, periodic stack at 0 K, relaxed in r²SCAN+rVV10 in VASP from one domain, with interfaces that the learned potential PET-MAD proposed. The other methods are single points on that structure. The electrodes are strained onto the film, by amounts and in cells that can differ between members. An alloy is one ordered arrangement. A stack with an electrode of pure Fe, Co or Ni has collinear spin, and any other has no spin, even if it's magnetic. A barrier is the distance from the Fermi level to the film's band edge, extrapolated to its outermost cations along the straight line of the electrostatic potential at its middle's atoms, whose slope is the field. In a polar (001) fluorite that line is fitted with a tail from each face, which falls to 31% a plane, so its field is the one that the middle would have without the faces' distortions. The values with HSE06's edges are r²SCAN+rVV10's, moved by HSE06's shift of the edge in the film's bulk, so for one bulk their changes are r²SCAN+rVV10's own. These ideal interfaces miss our marks against measured ones, which are rough, oxidised and full of defects. Our 52 barriers with HSE06's edges are a mean of 0.6 eV (28%) off, counting three that we couldn't calculate as wholly wrong, and their changes between electrodes 0.47 eV (94%), with 71% of signs right. In GaN the Fermi level always came out too near the valence band, by up to 1.2 eV. In our own tests, HSE06 in the whole stack differed from its edges alone by a mean of 0.15 eV, and by up to 0.7 (25%). An electrode twice as thick moved two stacks' barriers by up to 0.07 eV (3%), and Quantum ESPRESSO matched VASP's PBEsol barriers to a mean of 0.01 eV (under 1%). Faces of nearly the same energy can have very different barriers, and the search can miss a lower one. Between HfO₂, Hf₀.₅Zr₀.₅O₂ and ZrO₂ on one electrode, beyond the usual shift between those films, 30% of the barriers differed by over 0.25 eV (14% of their mean), and the worst by 2.5 eV, which can reverse the change on switching. So such a difference may come from the face that was found, and not from the film or electrode."], "members": [{"member": "HfO₂", "note": "Its cell has 79 Å², with an electrode strained by up to 2%. It has doubts on the k-mesh.", "HSE06's edges on r²SCAN+rVV10's line-up": 2.15}, {"member": "Hf₀.₅Zr₀.₅O₂", "note": "Its cell has 79 Å², with an electrode strained by up to 3%. The film is reconstructed at the face that the polarisation points towards, which can move a barrier by several tenths of an eV. It has doubts on the k-mesh.", "HSE06's edges on r²SCAN+rVV10's line-up": 1.94}, {"member": "ZrO₂", "note": "Its cell has 80 Å², with an electrode strained by up to 3%. The film is reconstructed at the face that the polarisation points towards, which can move a barrier by several tenths of an eV.", "HSE06's edges on r²SCAN+rVV10's line-up": 1.74}]}, {"quantity": "the electron barrier at the top electrode, with the polarisation pointing towards it, in eV", "methods_and_checks": ["Each is a shorted, periodic stack at 0 K, relaxed in r²SCAN+rVV10 in VASP from one domain, with interfaces that the learned potential PET-MAD proposed. The other methods are single points on that structure. The electrodes are strained onto the film, by amounts and in cells that can differ between members. An alloy is one ordered arrangement. A stack with an electrode of pure Fe, Co or Ni has collinear spin, and any other has no spin, even if it's magnetic. A barrier is the distance from the Fermi level to the film's band edge, extrapolated to its outermost cations along the straight line of the electrostatic potential at its middle's atoms, whose slope is the field. In a polar (001) fluorite that line is fitted with a tail from each face, which falls to 31% a plane, so its field is the one that the middle would have without the faces' distortions. These ideal interfaces miss our marks against measured ones, which are rough, oxidised and full of defects. Our 52 barriers with HSE06's edges are a mean of 0.6 eV (28%) off, counting three that we couldn't calculate as wholly wrong, and their changes between electrodes 0.47 eV (94%), with 71% of signs right. In GaN the Fermi level always came out too near the valence band, by up to 1.2 eV. In our own tests, HSE06 in the whole stack differed from its edges alone by a mean of 0.15 eV, and by up to 0.7 (25%). An electrode twice as thick moved two stacks' barriers by up to 0.07 eV (3%), and Quantum ESPRESSO matched VASP's PBEsol barriers to a mean of 0.01 eV (under 1%). Faces of nearly the same energy can have very different barriers, and the search can miss a lower one. Between HfO₂, Hf₀.₅Zr₀.₅O₂ and ZrO₂ on one electrode, beyond the usual shift between those films, 30% of the barriers differed by over 0.25 eV (14% of their mean), and the worst by 2.5 eV, which can reverse the change on switching. So such a difference may come from the face that was found, and not from the film or electrode."], "members": [{"member": "HfO₂", "note": "Its cell has 79 Å², with an electrode strained by up to 2%. It has doubts on the k-mesh.", "r²SCAN+rVV10": 1.73, "PBEsol": 1.49, "LDA": 1.42, "RPBE": 1.61, "TASK": 2.17}, {"member": "Hf₀.₅Zr₀.₅O₂", "note": "Its cell has 79 Å², with an electrode strained by up to 3%. The film is reconstructed at the face that the polarisation points towards, which can move a barrier by several tenths of an eV. It has doubts on the k-mesh.", "r²SCAN+rVV10": 1.52, "PBEsol": 1.3, "LDA": 1.26, "RPBE": 1.37, "TASK": 1.83}, {"member": "ZrO₂", "note": "Its cell has 80 Å², with an electrode strained by up to 3%. The film is reconstructed at the face that the polarisation points towards, which can move a barrier by several tenths of an eV.", "r²SCAN+rVV10": 1.33, "PBEsol": 1.12, "LDA": 1.08, "RPBE": 1.17, "TASK": 1.61}], "agreement": {"margin": 0.05, "all methods": {"on_each_member's_sign": {"agree": 3, "disagree": 0}, "on_each_pair's_order": {"agree": 3, "disagree": 0}}, "PBEsol against r²SCAN+rVV10": {"on_each_member's_sign": {"agree": 3, "disagree": 0}, "on_each_pair's_order": {"agree": 3, "disagree": 0}, "mean_difference": -0.223, "mean_absolute_difference_as_percent_of_the_mean_size": 14.6, "mean_absolute_difference_in_changes_between_members_as_percent_of_their_mean_size": 7.5}, "LDA against r²SCAN+rVV10": {"on_each_member's_sign": {"agree": 3, "disagree": 0}, "on_each_pair's_order": {"agree": 3, "disagree": 0}, "mean_difference": -0.273, "mean_absolute_difference_as_percent_of_the_mean_size": 17.9, "mean_absolute_difference_in_changes_between_members_as_percent_of_their_mean_size": 15.0}, "RPBE against r²SCAN+rVV10": {"on_each_member's_sign": {"agree": 3, "disagree": 0}, "on_each_pair's_order": {"agree": 3, "disagree": 0}, "mean_difference": -0.143, "mean_absolute_difference_as_percent_of_the_mean_size": 9.4, "mean_absolute_difference_in_changes_between_members_as_percent_of_their_mean_size": 10.0}, "TASK against r²SCAN+rVV10": {"on_each_member's_sign": {"agree": 3, "disagree": 0}, "on_each_pair's_order": {"agree": 3, "disagree": 0}, "mean_difference": 0.343, "mean_absolute_difference_as_percent_of_the_mean_size": 22.5, "mean_absolute_difference_in_changes_between_members_as_percent_of_their_mean_size": 40.0}}}, {"quantity": "the electron barrier at the top electrode, with the polarisation pointing away from it, with HSE06's band edges, in eV", "methods_and_checks": ["Each is a shorted, periodic stack at 0 K, relaxed in r²SCAN+rVV10 in VASP from one domain, with interfaces that the learned potential PET-MAD proposed. The other methods are single points on that structure. The electrodes are strained onto the film, by amounts and in cells that can differ between members. An alloy is one ordered arrangement. A stack with an electrode of pure Fe, Co or Ni has collinear spin, and any other has no spin, even if it's magnetic. A barrier is the distance from the Fermi level to the film's band edge, extrapolated to its outermost cations along the straight line of the electrostatic potential at its middle's atoms, whose slope is the field. In a polar (001) fluorite that line is fitted with a tail from each face, which falls to 31% a plane, so its field is the one that the middle would have without the faces' distortions. The values with HSE06's edges are r²SCAN+rVV10's, moved by HSE06's shift of the edge in the film's bulk, so for one bulk their changes are r²SCAN+rVV10's own. These ideal interfaces miss our marks against measured ones, which are rough, oxidised and full of defects. Our 52 barriers with HSE06's edges are a mean of 0.6 eV (28%) off, counting three that we couldn't calculate as wholly wrong, and their changes between electrodes 0.47 eV (94%), with 71% of signs right. In GaN the Fermi level always came out too near the valence band, by up to 1.2 eV. In our own tests, HSE06 in the whole stack differed from its edges alone by a mean of 0.15 eV, and by up to 0.7 (25%). An electrode twice as thick moved two stacks' barriers by up to 0.07 eV (3%), and Quantum ESPRESSO matched VASP's PBEsol barriers to a mean of 0.01 eV (under 1%). Faces of nearly the same energy can have very different barriers, and the search can miss a lower one. Between HfO₂, Hf₀.₅Zr₀.₅O₂ and ZrO₂ on one electrode, beyond the usual shift between those films, 30% of the barriers differed by over 0.25 eV (14% of their mean), and the worst by 2.5 eV, which can reverse the change on switching. So such a difference may come from the face that was found, and not from the film or electrode."], "members": [{"member": "HfO₂", "note": "Its cell has 79 Å², with an electrode strained by up to 2%. It has doubts on the k-mesh.", "HSE06's edges on r²SCAN+rVV10's line-up": 2.39}, {"member": "Hf₀.₅Zr₀.₅O₂", "note": "Its cell has 79 Å², with an electrode strained by up to 3%. The film is reconstructed at the face that the polarisation points towards, which can move a barrier by several tenths of an eV. It has doubts on the k-mesh.", "HSE06's edges on r²SCAN+rVV10's line-up": 2.19}, {"member": "ZrO₂", "note": "Its cell has 80 Å², with an electrode strained by up to 3%. The film is reconstructed at the face that the polarisation points towards, which can move a barrier by several tenths of an eV.", "HSE06's edges on r²SCAN+rVV10's line-up": 1.66}]}, {"quantity": "the electron barrier at the top electrode, with the polarisation pointing away from it, in eV", "methods_and_checks": ["Each is a shorted, periodic stack at 0 K, relaxed in r²SCAN+rVV10 in VASP from one domain, with interfaces that the learned potential PET-MAD proposed. The other methods are single points on that structure. The electrodes are strained onto the film, by amounts and in cells that can differ between members. An alloy is one ordered arrangement. A stack with an electrode of pure Fe, Co or Ni has collinear spin, and any other has no spin, even if it's magnetic. A barrier is the distance from the Fermi level to the film's band edge, extrapolated to its outermost cations along the straight line of the electrostatic potential at its middle's atoms, whose slope is the field. In a polar (001) fluorite that line is fitted with a tail from each face, which falls to 31% a plane, so its field is the one that the middle would have without the faces' distortions. These ideal interfaces miss our marks against measured ones, which are rough, oxidised and full of defects. Our 52 barriers with HSE06's edges are a mean of 0.6 eV (28%) off, counting three that we couldn't calculate as wholly wrong, and their changes between electrodes 0.47 eV (94%), with 71% of signs right. In GaN the Fermi level always came out too near the valence band, by up to 1.2 eV. In our own tests, HSE06 in the whole stack differed from its edges alone by a mean of 0.15 eV, and by up to 0.7 (25%). An electrode twice as thick moved two stacks' barriers by up to 0.07 eV (3%), and Quantum ESPRESSO matched VASP's PBEsol barriers to a mean of 0.01 eV (under 1%). Faces of nearly the same energy can have very different barriers, and the search can miss a lower one. Between HfO₂, Hf₀.₅Zr₀.₅O₂ and ZrO₂ on one electrode, beyond the usual shift between those films, 30% of the barriers differed by over 0.25 eV (14% of their mean), and the worst by 2.5 eV, which can reverse the change on switching. So such a difference may come from the face that was found, and not from the film or electrode."], "members": [{"member": "HfO₂", "note": "Its cell has 79 Å², with an electrode strained by up to 2%. It has doubts on the k-mesh.", "r²SCAN+rVV10": 1.96, "PBEsol": 1.63, "LDA": 1.56, "RPBE": 1.79, "TASK": 2.47}, {"member": "Hf₀.₅Zr₀.₅O₂", "note": "Its cell has 79 Å², with an electrode strained by up to 3%. The film is reconstructed at the face that the polarisation points towards, which can move a barrier by several tenths of an eV. It has doubts on the k-mesh.", "r²SCAN+rVV10": 1.77, "PBEsol": 1.48, "LDA": 1.44, "RPBE": 1.57, "TASK": 2.14}, {"member": "ZrO₂", "note": "Its cell has 80 Å², with an electrode strained by up to 3%. The film is reconstructed at the face that the polarisation points towards, which can move a barrier by several tenths of an eV.", "r²SCAN+rVV10": 1.25, "PBEsol": 1.02, "LDA": 0.98, "RPBE": 1.07, "TASK": 1.55}], "agreement": {"margin": 0.05, "all methods": {"on_each_member's_sign": {"agree": 3, "disagree": 0}, "on_each_pair's_order": {"agree": 3, "disagree": 0}}, "PBEsol against r²SCAN+rVV10": {"on_each_member's_sign": {"agree": 3, "disagree": 0}, "on_each_pair's_order": {"agree": 3, "disagree": 0}, "mean_difference": -0.283, "mean_absolute_difference_as_percent_of_the_mean_size": 17.1, "mean_absolute_difference_in_changes_between_members_as_percent_of_their_mean_size": 14.1}, "LDA against r²SCAN+rVV10": {"on_each_member's_sign": {"agree": 3, "disagree": 0}, "on_each_pair's_order": {"agree": 3, "disagree": 0}, "mean_difference": -0.333, "mean_absolute_difference_as_percent_of_the_mean_size": 20.1, "mean_absolute_difference_in_changes_between_members_as_percent_of_their_mean_size": 18.3}, "RPBE against r²SCAN+rVV10": {"on_each_member's_sign": {"agree": 3, "disagree": 0}, "on_each_pair's_order": {"agree": 3, "disagree": 0}, "mean_difference": -0.183, "mean_absolute_difference_as_percent_of_the_mean_size": 11.0, "mean_absolute_difference_in_changes_between_members_as_percent_of_their_mean_size": 4.2}, "TASK against r²SCAN+rVV10": {"on_each_member's_sign": {"agree": 3, "disagree": 0}, "on_each_pair's_order": {"agree": 3, "disagree": 0}, "mean_difference": 0.393, "mean_absolute_difference_as_percent_of_the_mean_size": 23.7, "mean_absolute_difference_in_changes_between_members_as_percent_of_their_mean_size": 29.6}}}, {"quantity": "the upward polarisation in the film's middle, as a share of the bulk's at the same strain, after relaxing from the upward state", "methods_and_checks": ["Each is a shorted, periodic stack at 0 K, relaxed in r²SCAN+rVV10 in VASP from one domain, with interfaces that the learned potential PET-MAD proposed. The other methods are single points on that structure. The electrodes are strained onto the film, by amounts and in cells that can differ between members. An alloy is one ordered arrangement. A stack with an electrode of pure Fe, Co or Ni has collinear spin, and any other has no spin, even if it's magnetic. The barriers' changes on switching also miss our mark. Eight are a mean of 0.7 eV (130%) from measured ones, which is worse than guessing no change. SrRuO₃'s screening length on BaTiO₃ is 2.1 and 3.4 times two measured ones. An electrode twice as thick moved two stacks' changes by 0.05 eV (14 and 10%). Faces of nearly the same energy can have very different barriers, and the search can miss a lower one. Between HfO₂, Hf₀.₅Zr₀.₅O₂ and ZrO₂ on one electrode, beyond the usual shift between those films, 30% of the barriers differed by over 0.25 eV (14% of their mean), and the worst by 2.5 eV, which can reverse the change on switching. So such a difference may come from the face that was found, and not from the film or electrode."], "members": [{"member": "HfO₂", "note": "Its cell has 79 Å², with an electrode strained by up to 2%. It has doubts on the k-mesh.", "r²SCAN+rVV10": 0.97}, {"member": "Hf₀.₅Zr₀.₅O₂", "note": "Its cell has 79 Å², with an electrode strained by up to 3%. The film is reconstructed at the face that the polarisation points towards, which can move a barrier by several tenths of an eV. It has doubts on the k-mesh.", "r²SCAN+rVV10": 0.98}, {"member": "ZrO₂", "note": "Its cell has 80 Å², with an electrode strained by up to 3%. The film is reconstructed at the face that the polarisation points towards, which can move a barrier by several tenths of an eV.", "r²SCAN+rVV10": 0.97}]}, {"quantity": "the downward polarisation in the film's middle, as a share of the bulk's at the same strain, after relaxing from the downward state", "methods_and_checks": ["Each is a shorted, periodic stack at 0 K, relaxed in r²SCAN+rVV10 in VASP from one domain, with interfaces that the learned potential PET-MAD proposed. The other methods are single points on that structure. The electrodes are strained onto the film, by amounts and in cells that can differ between members. An alloy is one ordered arrangement. A stack with an electrode of pure Fe, Co or Ni has collinear spin, and any other has no spin, even if it's magnetic. The barriers' changes on switching also miss our mark. Eight are a mean of 0.7 eV (130%) from measured ones, which is worse than guessing no change. SrRuO₃'s screening length on BaTiO₃ is 2.1 and 3.4 times two measured ones. An electrode twice as thick moved two stacks' changes by 0.05 eV (14 and 10%). Faces of nearly the same energy can have very different barriers, and the search can miss a lower one. Between HfO₂, Hf₀.₅Zr₀.₅O₂ and ZrO₂ on one electrode, beyond the usual shift between those films, 30% of the barriers differed by over 0.25 eV (14% of their mean), and the worst by 2.5 eV, which can reverse the change on switching. So such a difference may come from the face that was found, and not from the film or electrode."], "members": [{"member": "HfO₂", "note": "Its cell has 79 Å², with an electrode strained by up to 2%. It has doubts on the k-mesh.", "r²SCAN+rVV10": 1.04}, {"member": "Hf₀.₅Zr₀.₅O₂", "note": "Its cell has 79 Å², with an electrode strained by up to 3%. The film is reconstructed at the face that the polarisation points towards, which can move a barrier by several tenths of an eV. It has doubts on the k-mesh.", "r²SCAN+rVV10": 0.95}, {"member": "ZrO₂", "note": "Its cell has 80 Å², with an electrode strained by up to 3%. The film is reconstructed at the face that the polarisation points towards, which can move a barrier by several tenths of an eV.", "r²SCAN+rVV10": 1.02}]}, {"quantity": "the top electrode's electron barrier with the polarisation pointing away from it, less that with it pointing towards it, in eV", "methods_and_checks": ["Each is a shorted, periodic stack at 0 K, relaxed in r²SCAN+rVV10 in VASP from one domain, with interfaces that the learned potential PET-MAD proposed. The other methods are single points on that structure. The electrodes are strained onto the film, by amounts and in cells that can differ between members. An alloy is one ordered arrangement. A stack with an electrode of pure Fe, Co or Ni has collinear spin, and any other has no spin, even if it's magnetic. A barrier is the distance from the Fermi level to the film's band edge, extrapolated to its outermost cations along the straight line of the electrostatic potential at its middle's atoms, whose slope is the field. In a polar (001) fluorite that line is fitted with a tail from each face, which falls to 31% a plane, so its field is the one that the middle would have without the faces' distortions. A cubic electrode on a perovskite starts from one registry in both polarities, and otherwise each polarity has its own lowest interfaces. A change in their bonding can outweigh the imperfect screening, and reverse the sign. The barriers' changes on switching also miss our mark. Eight are a mean of 0.7 eV (130%) from measured ones, which is worse than guessing no change. SrRuO₃'s screening length on BaTiO₃ is 2.1 and 3.4 times two measured ones. An electrode twice as thick moved two stacks' changes by 0.05 eV (14 and 10%). Faces of nearly the same energy can have very different barriers, and the search can miss a lower one. Between HfO₂, Hf₀.₅Zr₀.₅O₂ and ZrO₂ on one electrode, beyond the usual shift between those films, 30% of the barriers differed by over 0.25 eV (14% of their mean), and the worst by 2.5 eV, which can reverse the change on switching. So such a difference may come from the face that was found, and not from the film or electrode."], "members": [{"member": "HfO₂", "note": "Its cell has 79 Å², with an electrode strained by up to 2%. It has doubts on the k-mesh.", "r²SCAN+rVV10": 0.24, "PBEsol": 0.15, "LDA": 0.14, "RPBE": 0.18, "TASK": 0.31}, {"member": "Hf₀.₅Zr₀.₅O₂", "note": "Its cell has 79 Å², with an electrode strained by up to 3%. The film is reconstructed at the face that the polarisation points towards, which can move a barrier by several tenths of an eV. It has doubts on the k-mesh.", "r²SCAN+rVV10": 0.25, "PBEsol": 0.18, "LDA": 0.18, "RPBE": 0.2, "TASK": 0.31}, {"member": "ZrO₂", "note": "Its cell has 80 Å², with an electrode strained by up to 3%. The film is reconstructed at the face that the polarisation points towards, which can move a barrier by several tenths of an eV.", "r²SCAN+rVV10": -0.08, "PBEsol": -0.1, "LDA": -0.1, "RPBE": -0.1, "TASK": -0.07}], "agreement": {"margin": 0.05, "all methods": {"on_each_member's_sign": {"agree": 3, "disagree": 0}, "on_each_pair's_order": {"agree": 2, "disagree": 0, "too_close_to_tell": 1}}, "PBEsol against r²SCAN+rVV10": {"on_each_member's_sign": {"agree": 3, "disagree": 0}, "on_each_pair's_order": {"agree": 2, "disagree": 0, "too_close_to_tell": 1}, "mean_difference": -0.06, "mean_absolute_difference_as_percent_of_the_mean_size": 31.6, "mean_absolute_difference_in_changes_between_members_as_percent_of_their_mean_size": 21.2}, "LDA against r²SCAN+rVV10": {"on_each_member's_sign": {"agree": 3, "disagree": 0}, "on_each_pair's_order": {"agree": 2, "disagree": 0, "too_close_to_tell": 1}, "mean_difference": -0.0633, "mean_absolute_difference_as_percent_of_the_mean_size": 33.3, "mean_absolute_difference_in_changes_between_members_as_percent_of_their_mean_size": 24.2}, "RPBE against r²SCAN+rVV10": {"on_each_member's_sign": {"agree": 3, "disagree": 0}, "on_each_pair's_order": {"agree": 2, "disagree": 0, "too_close_to_tell": 1}, "mean_difference": -0.0433, "mean_absolute_difference_as_percent_of_the_mean_size": 22.8, "mean_absolute_difference_in_changes_between_members_as_percent_of_their_mean_size": 12.1}, "TASK against r²SCAN+rVV10": {"on_each_member's_sign": {"agree": 3, "disagree": 0}, "on_each_pair's_order": {"agree": 2, "disagree": 0, "too_close_to_tell": 1}, "mean_difference": 0.0467, "mean_absolute_difference_as_percent_of_the_mean_size": 24.6, "mean_absolute_difference_in_changes_between_members_as_percent_of_their_mean_size": 18.2}}}, {"quantity": "the top electrode's effective screening length, in Å", "methods_and_checks": ["Each is a shorted, periodic stack at 0 K, relaxed in r²SCAN+rVV10 in VASP from one domain, with interfaces that the learned potential PET-MAD proposed. The other methods are single points on that structure. The electrodes are strained onto the film, by amounts and in cells that can differ between members. An alloy is one ordered arrangement. A stack with an electrode of pure Fe, Co or Ni has collinear spin, and any other has no spin, even if it's magnetic. A barrier is the distance from the Fermi level to the film's band edge, extrapolated to its outermost cations along the straight line of the electrostatic potential at its middle's atoms, whose slope is the field. In a polar (001) fluorite that line is fitted with a tail from each face, which falls to 31% a plane, so its field is the one that the middle would have without the faces' distortions. The effective screening length is ε₀ times the barrier's change on switching, over the displacement field's. A cubic electrode on a perovskite starts from one registry in both polarities, and otherwise each polarity has its own lowest interfaces. A change in their bonding can outweigh the imperfect screening, and reverse the sign. The barriers' changes on switching also miss our mark. Eight are a mean of 0.7 eV (130%) from measured ones, which is worse than guessing no change. SrRuO₃'s screening length on BaTiO₃ is 2.1 and 3.4 times two measured ones. An electrode twice as thick moved two stacks' changes by 0.05 eV (14 and 10%). Faces of nearly the same energy can have very different barriers, and the search can miss a lower one. Between HfO₂, Hf₀.₅Zr₀.₅O₂ and ZrO₂ on one electrode, beyond the usual shift between those films, 30% of the barriers differed by over 0.25 eV (14% of their mean), and the worst by 2.5 eV, which can reverse the change on switching. So such a difference may come from the face that was found, and not from the film or electrode."], "members": [{"member": "HfO₂", "note": "Its cell has 79 Å², with an electrode strained by up to 2%. It has doubts on the k-mesh.", "r²SCAN+rVV10": 0.019}, {"member": "Hf₀.₅Zr₀.₅O₂", "note": "Its cell has 79 Å², with an electrode strained by up to 3%. The film is reconstructed at the face that the polarisation points towards, which can move a barrier by several tenths of an eV. It has doubts on the k-mesh.", "r²SCAN+rVV10": 0.021}, {"member": "ZrO₂", "note": "Its cell has 80 Å², with an electrode strained by up to 3%. The film is reconstructed at the face that the polarisation points towards, which can move a barrier by several tenths of an eV.", "r²SCAN+rVV10": -0.007}]}, {"quantity": "the built-in voltage, as the top's electron barrier less the bottom's at no displacement field, in V", "methods_and_checks": ["Each is a shorted, periodic stack at 0 K, relaxed in r²SCAN+rVV10 in VASP from one domain, with interfaces that the learned potential PET-MAD proposed. The other methods are single points on that structure. The electrodes are strained onto the film, by amounts and in cells that can differ between members. An alloy is one ordered arrangement. A stack with an electrode of pure Fe, Co or Ni has collinear spin, and any other has no spin, even if it's magnetic. A barrier is the distance from the Fermi level to the film's band edge, extrapolated to its outermost cations along the straight line of the electrostatic potential at its middle's atoms, whose slope is the field. In a polar (001) fluorite that line is fitted with a tail from each face, which falls to 31% a plane, so its field is the one that the middle would have without the faces' distortions. The four built-in voltages that we checked against measurements were a mean of 1.3 V (about 190%) off, and two had the wrong sign. Faces of nearly the same energy can have very different barriers, and the search can miss a lower one. Between HfO₂, Hf₀.₅Zr₀.₅O₂ and ZrO₂ on one electrode, beyond the usual shift between those films, 30% of the barriers differed by over 0.25 eV (14% of their mean), and the worst by 2.5 eV, which can reverse the change on switching. So such a difference may come from the face that was found, and not from the film or electrode."], "members": [{"member": "HfO₂", "note": "Its cell has 79 Å², with an electrode strained by up to 2%. It has doubts on the k-mesh.", "r²SCAN+rVV10": -0.27, "PBEsol": -0.25, "LDA": -0.25, "RPBE": -0.25, "TASK": -0.26}, {"member": "Hf₀.₅Zr₀.₅O₂", "note": "Its cell has 79 Å², with an electrode strained by up to 3%. The film is reconstructed at the face that the polarisation points towards, which can move a barrier by several tenths of an eV. It has doubts on the k-mesh.", "r²SCAN+rVV10": 0.1, "PBEsol": 0.09, "LDA": 0.1, "RPBE": 0.1, "TASK": 0.13}, {"member": "ZrO₂", "note": "Its cell has 80 Å², with an electrode strained by up to 3%. The film is reconstructed at the face that the polarisation points towards, which can move a barrier by several tenths of an eV.", "r²SCAN+rVV10": -0.11, "PBEsol": -0.09, "LDA": -0.1, "RPBE": -0.1, "TASK": -0.1}], "agreement": {"margin": 0.05, "all methods": {"on_each_member's_sign": {"agree": 3, "disagree": 0}, "on_each_pair's_order": {"agree": 3, "disagree": 0}}, "PBEsol against r²SCAN+rVV10": {"on_each_member's_sign": {"agree": 3, "disagree": 0}, "on_each_pair's_order": {"agree": 3, "disagree": 0}, "mean_difference": 0.01, "mean_absolute_difference_as_percent_of_the_mean_size": 10.4, "mean_absolute_difference_in_changes_between_members_as_percent_of_their_mean_size": 8.1}, "LDA against r²SCAN+rVV10": {"on_each_member's_sign": {"agree": 3, "disagree": 0}, "on_each_pair's_order": {"agree": 3, "disagree": 0}, "mean_difference": 0.01, "mean_absolute_difference_as_percent_of_the_mean_size": 6.3, "mean_absolute_difference_in_changes_between_members_as_percent_of_their_mean_size": 5.4}, "RPBE against r²SCAN+rVV10": {"on_each_member's_sign": {"agree": 3, "disagree": 0}, "on_each_pair's_order": {"agree": 3, "disagree": 0}, "mean_difference": 0.01, "mean_absolute_difference_as_percent_of_the_mean_size": 6.3, "mean_absolute_difference_in_changes_between_members_as_percent_of_their_mean_size": 5.4}, "TASK against r²SCAN+rVV10": {"on_each_member's_sign": {"agree": 3, "disagree": 0}, "on_each_pair's_order": {"agree": 3, "disagree": 0}, "mean_difference": 0.0167, "mean_absolute_difference_as_percent_of_the_mean_size": 10.4, "mean_absolute_difference_in_changes_between_members_as_percent_of_their_mean_size": 5.4}}}, {"quantity": "the energy polarised upwards less downwards, in J/m²", "methods_and_checks": ["Each is a shorted, periodic stack at 0 K, relaxed in r²SCAN+rVV10 in VASP from one domain, with interfaces that the learned potential PET-MAD proposed. The other methods are single points on that structure. The electrodes are strained onto the film, by amounts and in cells that can differ between members. An alloy is one ordered arrangement. A stack with an electrode of pure Fe, Co or Ni has collinear spin, and any other has no spin, even if it's magnetic. These energies have no measured values to be checked against. Faces of nearly the same energy can have very different barriers, and the search can miss a lower one. Between HfO₂, Hf₀.₅Zr₀.₅O₂ and ZrO₂ on one electrode, beyond the usual shift between those films, 30% of the barriers differed by over 0.25 eV (14% of their mean), and the worst by 2.5 eV, which can reverse the change on switching. So such a difference may come from the face that was found, and not from the film or electrode."], "members": [{"member": "HfO₂", "note": "Its cell has 79 Å², with an electrode strained by up to 2%. It has doubts on the k-mesh.", "r²SCAN+rVV10": -0.01, "PBEsol": -0.04, "LDA": -0.1, "RPBE": 0.12}, {"member": "Hf₀.₅Zr₀.₅O₂", "note": "Its cell has 79 Å², with an electrode strained by up to 3%. The film is reconstructed at the face that the polarisation points towards, which can move a barrier by several tenths of an eV. It has doubts on the k-mesh.", "r²SCAN+rVV10": -0.03, "PBEsol": -0.04, "LDA": -0.07, "RPBE": 0.06}, {"member": "ZrO₂", "note": "Its cell has 80 Å², with an electrode strained by up to 3%. The film is reconstructed at the face that the polarisation points towards, which can move a barrier by several tenths of an eV.", "r²SCAN+rVV10": -0.13, "PBEsol": -0.14, "LDA": -0.15, "RPBE": -0.07}], "agreement": {"margin": 0.03, "all methods": {"on_each_member's_sign": {"agree": 1, "disagree": 2}, "on_each_pair's_order": {"agree": 2, "disagree": 0, "too_close_to_tell": 1}}, "PBEsol against r²SCAN+rVV10": {"on_each_member's_sign": {"agree": 1, "disagree": 0, "too_close_to_tell": 2}, "on_each_pair's_order": {"agree": 2, "disagree": 0, "too_close_to_tell": 1}, "mean_difference": -0.0167, "mean_absolute_difference_as_percent_of_the_mean_size": 29.4, "mean_absolute_difference_in_changes_between_members_as_percent_of_their_mean_size": 16.7}, "LDA against r²SCAN+rVV10": {"on_each_member's_sign": {"agree": 1, "disagree": 0, "too_close_to_tell": 2}, "on_each_pair's_order": {"agree": 2, "disagree": 0, "too_close_to_tell": 1}, "mean_difference": -0.05, "mean_absolute_difference_as_percent_of_the_mean_size": 88.2, "mean_absolute_difference_in_changes_between_members_as_percent_of_their_mean_size": 58.3}, "RPBE against r²SCAN+rVV10": {"on_each_member's_sign": {"agree": 1, "disagree": 0, "too_close_to_tell": 2}, "on_each_pair's_order": {"agree": 2, "disagree": 0, "too_close_to_tell": 1}, "mean_difference": 0.0933, "mean_absolute_difference_as_percent_of_the_mean_size": 164.7, "mean_absolute_difference_in_changes_between_members_as_percent_of_their_mean_size": 58.3}}}, {"quantity": "the energy of the change, with the film polarised upwards, in eV for each atom or OH added, removed or replaced, against the gases' molecules", "methods_and_checks": ["Each is a shorted, periodic stack at 0 K, relaxed in r²SCAN+rVV10 in VASP from one domain, with interfaces that the learned potential PET-MAD proposed. The other methods are single points on that structure. The electrodes are strained onto the film, by amounts and in cells that can differ between members. An alloy is one ordered arrangement. A stack with an electrode of pure Fe, Co or Ni has collinear spin, and any other has no spin, even if it's magnetic. These energies have no measured values to be checked against. Faces of nearly the same energy can have very different barriers, and the search can miss a lower one. Between HfO₂, Hf₀.₅Zr₀.₅O₂ and ZrO₂ on one electrode, beyond the usual shift between those films, 30% of the barriers differed by over 0.25 eV (14% of their mean), and the worst by 2.5 eV, which can reverse the change on switching. So such a difference may come from the face that was found, and not from the film or electrode."], "members": [{"member": "HfO₂", "note": "Its cell has 79 Å², with an electrode strained by up to 2%. It has doubts on the k-mesh.", "r²SCAN+rVV10": -4.8, "PBEsol": -4.51, "LDA": -5.2, "RPBE": -3.48}, {"member": "Hf₀.₅Zr₀.₅O₂", "note": "Its cell has 79 Å², with an electrode strained by up to 3%. The film is reconstructed at the face that the polarisation points towards, which can move a barrier by several tenths of an eV. It has doubts on the k-mesh.", "r²SCAN+rVV10": -4.77, "PBEsol": -4.47, "LDA": -5.12, "RPBE": -3.55}, {"member": "ZrO₂", "note": "Its cell has 80 Å², with an electrode strained by up to 3%. The film is reconstructed at the face that the polarisation points towards, which can move a barrier by several tenths of an eV.", "r²SCAN+rVV10": -4.84, "PBEsol": -4.58, "LDA": -5.19, "RPBE": -3.75}], "agreement": {"margin": 0.05, "all methods": {"on_each_member's_sign": {"agree": 3, "disagree": 0}, "on_each_pair's_order": {"agree": 1, "disagree": 1, "too_close_to_tell": 1}}, "PBEsol against r²SCAN+rVV10": {"on_each_member's_sign": {"agree": 3, "disagree": 0}, "on_each_pair's_order": {"agree": 1, "disagree": 0, "too_close_to_tell": 2}, "mean_difference": 0.283, "mean_absolute_difference_as_percent_of_the_mean_size": 5.9, "mean_absolute_difference_in_changes_between_members_as_percent_of_their_mean_size": null}, "LDA against r²SCAN+rVV10": {"on_each_member's_sign": {"agree": 3, "disagree": 0}, "on_each_pair's_order": {"agree": 1, "disagree": 0, "too_close_to_tell": 2}, "mean_difference": -0.367, "mean_absolute_difference_as_percent_of_the_mean_size": 7.6, "mean_absolute_difference_in_changes_between_members_as_percent_of_their_mean_size": null}, "RPBE against r²SCAN+rVV10": {"on_each_member's_sign": {"agree": 3, "disagree": 0}, "on_each_pair's_order": {"agree": 1, "disagree": 0, "too_close_to_tell": 2}, "mean_difference": 1.21, "mean_absolute_difference_as_percent_of_the_mean_size": 25.2, "mean_absolute_difference_in_changes_between_members_as_percent_of_their_mean_size": null}}}, {"quantity": "the energy of the change, with the film polarised downwards, in eV for each atom or OH added, removed or replaced, against the gases' molecules", "methods_and_checks": ["Each is a shorted, periodic stack at 0 K, relaxed in r²SCAN+rVV10 in VASP from one domain, with interfaces that the learned potential PET-MAD proposed. The other methods are single points on that structure. The electrodes are strained onto the film, by amounts and in cells that can differ between members. An alloy is one ordered arrangement. A stack with an electrode of pure Fe, Co or Ni has collinear spin, and any other has no spin, even if it's magnetic. These energies have no measured values to be checked against. Faces of nearly the same energy can have very different barriers, and the search can miss a lower one. Between HfO₂, Hf₀.₅Zr₀.₅O₂ and ZrO₂ on one electrode, beyond the usual shift between those films, 30% of the barriers differed by over 0.25 eV (14% of their mean), and the worst by 2.5 eV, which can reverse the change on switching. So such a difference may come from the face that was found, and not from the film or electrode."], "members": [{"member": "HfO₂", "note": "Its cell has 79 Å², with an electrode strained by up to 2%. It has doubts on the k-mesh.", "r²SCAN+rVV10": -4.78, "PBEsol": -4.44, "LDA": -5.03, "RPBE": -3.68}, {"member": "Hf₀.₅Zr₀.₅O₂", "note": "Its cell has 79 Å², with an electrode strained by up to 3%. The film is reconstructed at the face that the polarisation points towards, which can move a barrier by several tenths of an eV. It has doubts on the k-mesh.", "r²SCAN+rVV10": -4.72, "PBEsol": -4.41, "LDA": -5.01, "RPBE": -3.65}, {"member": "ZrO₂", "note": "Its cell has 80 Å², with an electrode strained by up to 3%. The film is reconstructed at the face that the polarisation points towards, which can move a barrier by several tenths of an eV.", "r²SCAN+rVV10": -4.62, "PBEsol": -4.35, "LDA": -4.93, "RPBE": -3.64}], "agreement": {"margin": 0.05, "all methods": {"on_each_member's_sign": {"agree": 3, "disagree": 0}, "on_each_pair's_order": {"agree": 0, "disagree": 0, "too_close_to_tell": 3}}, "PBEsol against r²SCAN+rVV10": {"on_each_member's_sign": {"agree": 3, "disagree": 0}, "on_each_pair's_order": {"agree": 2, "disagree": 0, "too_close_to_tell": 1}, "mean_difference": 0.307, "mean_absolute_difference_as_percent_of_the_mean_size": 6.5, "mean_absolute_difference_in_changes_between_members_as_percent_of_their_mean_size": 43.7}, "LDA against r²SCAN+rVV10": {"on_each_member's_sign": {"agree": 3, "disagree": 0}, "on_each_pair's_order": {"agree": 2, "disagree": 0, "too_close_to_tell": 1}, "mean_difference": -0.283, "mean_absolute_difference_as_percent_of_the_mean_size": 6.0, "mean_absolute_difference_in_changes_between_members_as_percent_of_their_mean_size": 37.5}, "RPBE against r²SCAN+rVV10": {"on_each_member's_sign": {"agree": 3, "disagree": 0}, "on_each_pair's_order": {"agree": 0, "disagree": 0, "too_close_to_tell": 3}, "mean_difference": 1.05, "mean_absolute_difference_as_percent_of_the_mean_size": 22.3, "mean_absolute_difference_in_changes_between_members_as_percent_of_their_mean_size": 75.0}}}]}